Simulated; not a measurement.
{"formula": "PdPtAg2", "space_group": "R3m", "property": "Bader charges", "method": {"name": "r²SCAN, with Bader's analysis of the density", "program": "our DFT code", "known_error": "In our tests on over 100 crystals, our DFT code's and VASP's mean charges of an element differed by 0.01 e in the median, and by about 0.3 e at most, in perchlorates, where our DFT code's match a calculation with all the electrons."}, "notes": ["A Bader charge is not an oxidation state: in a salt it's usually smaller, and in an alloy it also counts how the atoms share the space.", "Our own script averages the atoms' charges, and gives any maximum of the density on a bond between two like atoms of a non-metal or metalloid to those atoms.", "Electrons between the atoms, as in an electride, count as an atom's unless the density has a maximum there.", "The values leave out spin–orbit coupling."], "values": {"mean_charges_e": {"Pd": -0.12, "Pt": -0.23, "Ag": 0.18}, "mean_basin_volumes_Å3": {"Pd": 16.1, "Pt": 17.6, "Ag": 15.1}}, "structure": {"cell": {"a": 2.8, "c": 28.244}, "sites": [["Pd", "3a", 0, 0, 0], ["Pt", "3a", 0, 0, 0.167], ["Ag", "3a", 0, 0, 0.4157], ["Ag", "3a", 0, 0, 0.5846]], "relaxed_in": "r²SCAN", "starting_structure": "a calculated one from the Alexandria database"}, "ground_state": {"method": "r²SCAN", "program": "our DFT code", "energy_above_hull_meV_per_atom": 7, "magnetic_order": "none"}, "run_times": {"this_property": ["Our DFT code, r²SCAN single point with Bader charges (4 atoms, 3,456 k-points): 38 s on 4 vCPUs (Intel Xeon)."]}}